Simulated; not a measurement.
{"formula": "Ca2YMgSe4", "space_group": "P2/m", "property": "optical response and colour of a metal", "method": {"name": "r²SCAN", "program": "dft", "known_error": "In our tests on 21 metals, its reflectance near 633 nm missed the measured one by 4 percentage points in the median, but by 19 to 28 in copper, TiN and AuAl₂, and in an earlier test by 38 in VN."}, "notes": ["The spectrum is that of independent particles, without local fields or spin–orbit coupling. The free electrons' damping isn't calculated, but taken as 0.1 eV. The transitions between bands are smeared by 0.1 eV, and their lifetimes, which would smooth peaks and dips, are left out.", "A reflectance is a flat surface's at normal incidence, and the colour is that of its mirror reflection in daylight. They and ε are means over polarisations. The film is free-standing and has that mean ε, and the sunlight is AM1.5G. The sphere is far smaller than the wavelength, and a value for a range is a mean over photon energy. The dip is the lowest clear local minimum from 390 to 750 nm, and its place is only rough.", "The lowest plasmon is taken as the first energy at which ε₁ rises through zero with an ε₂ under 2, or under 5 if that zero is sharp. The strongest peak of energy loss can lie far higher."], "values": {"unscreened_plasma_energy_of_free_electrons_eV": 3.27, "least_unscreened_plasma_energy_over_polarisations_eV": 2.93, "polarisation_of_plasmon_and_onset": "in the direction in which the crystal conducts best", "lowest_plasmon_eV": 1.58, "interband_onset_eV": null, "width_of_clear_window_above_plasmon_eV": 2.18, "reflectance_percent": {"450 nm": 14, "550 nm": 11, "633 nm": 8, "650 nm": 7}, "permittivity_at_633_nm": {"ε1": 2.9, "ε2": 0.85}, "dip_in_reflectance": {"wavelength_nm": 720, "reflectance_percent": 4}, "interband_ε2": {"0.5 eV": 0.71, "0.75 eV": 0.34, "1 eV": 0.73, "1.25 eV": 2.6, "1.5 eV": 1.5, "2 eV": 0.71, "3 eV": 0.36, "5 eV": 7.1}, "colour_CIELAB": {"L*": 39, "a*": -2, "b*": -10, "C*": 10}, "sunlight_absorbed_by_an_opaque_piece_percent": 72, "daylight_through_a_10_nm_film_percent": 90, "width_of_hyperbolic_range_eV": 0.0, "absorption_of_a_small_sphere_in_water_um2_per_um3": {"400 to 700 nm": 2.9, "700 to 1350 nm": 21}, "mean_interband_ε2_from_800_to_2500_nm": 1.2}, "structure": {"cell": {"a": 7.085, "b": 4.062, "c": 7.102, "beta": 109.46}, "sites": [["Ca", "1a", 0, 0, 0], ["Ca", "1f", 0, 0.5, 0.5], ["Y", "1e", 0.5, 0.5, 0], ["Mg", "1g", 0.5, 0, 0.5], ["Se", "2m", 0.2592, 0, 0.7462], ["Se", "2n", 0.2675, 0.5, 0.2632]], "relaxed_in": "r²SCAN", "starting_structure": "a calculated one from the Alexandria database"}, "ground_state": {"method": "r²SCAN", "program": "dft", "energy_above_hull_meV_per_atom": 63, "magnetic_order": "none"}, "notes_on_the_results": {"notes": ["The free electrons' plasma energy is 3.27 eV (3.6 along b, 3.2 at 52° from c and 2.9 at 33° from a). The plasmon is given for light polarised in the direction in which the crystal conducts best. With the transitions between bands, the lowest plasmon lies at 1.58 eV, where that polarisation's ε₁ rises through zero and ε₂, with the free electrons' part, is 0.61.", "Up to 8 eV, the mean ε₂ of the transitions between bands has local peaks of 2.7 at 1.3 eV and 10 at 6.6 eV. For light polarised in the direction in which the crystal conducts best, the ε₂ of the transitions between bands is already over 1 at 0.3 eV, the lowest energy that is looked at, so no onset is given. But it falls under 1 higher up. Counting only energies below 5 eV, it stays there longest from 1.41 eV, and that stretch ends at 3.75 eV. It stays under 1 from the plasmon up to 3.75 eV, which is a clear window of 2.18 eV.", "At 633 nm, depending on the polarisation, the reflectance runs from 6 to 11%, a contrast of 5 points.", "Between 0.5 and 5 eV, a small sphere of it in water absorbs with its most prominent peak at 1.14 eV, where its cross-section for each volume is 34 μm² per μm³ and ε is −3.8 + 1.7i for the polarisation that absorbs most. The sphere's plasmon needs ε₁ near −3.5 and a small ε₂.", "From 1.03 eV to 1.59 eV, ε₁ is negative for one polarisation and positive for another, and that is the widest of several such stretches. But to count as hyperbolic it has to be larger in size than ε₂ in both, and no such range is 0.05 eV wide. Within that stretch it comes nearest at 1.50 eV, where ε is −0.73 + 0.90i along b and 1.4 + 1.6i nearly perpendicular to the ab plane."]}, "run_times": {"this_property": ["r²SCAN single point with independent-particle optics (8 atoms, 324 k-points, 123 bands, k·p interpolation between the k-points): 97 s on 4 vCPUs (AMD EPYC)."]}}